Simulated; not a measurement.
{"material": "A free film of zinc blende (F-43m) ZnO with (110) faces, 10 layers of cations thick, in a 2×2 cell, at its crystal's own lattice, with 3 × (H2O taken up) on each face of the cell", "series": ["A free film of a compound in the phase zinc blende (F-43m) with (110) faces, 10 layers of cations thick, in a 2×2 cell, at its crystal's own lattice, with 3 × (H2O taken up) on each face of the cell. What changes is the compound.", "A free film of zinc blende (F-43m) ZnO with (110) faces, 10 layers of cations thick, in a 2×2 cell, at its crystal's own lattice, with n × (H2O taken up) on each face of the cell. What changes is the number n.", "A free film of zinc blende (F-43m) ZnO with (110) faces, 10 layers of cations thick, in a 2×2 cell, at its crystal's own lattice, with both faces ended alike. What changes is the ending."], "method": "Plane-wave PAW DFT in VASP 6.6.1, with static nuclei and a 600 eV cutoff, on a neutral periodic film of Zn40O46H12 with 14 Å of vacuum and a dipole correction. It was cut from the crystal's r²SCAN+rVV10 structure (indexed on a cell of 4.545, 4.545 and 4.545 Å at 90.0°, 90.0° and 90.0°), with a face of 6.428 × 9.091 Å at 90.0°. Energies are on a 3×1 k-mesh that is shifted off Γ. Levels are on a 3×2 one with Γ, which can miss a band's edge, and so are HSE06's energies, as differences from r²SCAN+rVV10's. One-shot HSE06 is HSE06's energy and levels on r²SCAN+rVV10's orbitals, without self-consistency. There is no vibrational energy, substrate or electrode. The learned potential PET-MAD, with an electrostatic term of ours, relaxed 788 arrangements of a face on 1 cut of the crystal, with the inside held, and then 48 whole films. With its steps, r²SCAN+rVV10 relaxed 6 structures, and this is the lowest that keeps the phase. The others ended +0.05, +0.09, +0.16, +0.18 and +0.19 eV from it. No larger cell was searched, and no other phase unless the film fell into it. Its cations were cut only as they can be in the face's smallest cell. Every atom was free, with no symmetry. The other functionals' values are single points on that structure and on its crystal's. By our own marks, a film keeps its phase if at most a twentieth of its middle layers' bonds break, as few are new, and as vectors they lie within 0.35 Å of the crystal's on average. A bond that moves by over 1.2 Å counts as broken.", "known_errors": ["r²SCAN+rVV10's adsorption energies of water, with no vibrations, against 10 heats measured on oxides' powders: 39% off on average (our mark is 25%), and 10 are too large in size; the changes between them are 59% off (mark 50%), and 26 of 33 go the right way. This missed our marks.", "r²SCAN+rVV10's adsorption energies of water and ammonia, with no vibrations, against 6 from thermal desorption off single faces of TiO2 and MgO: 24% off on average (our mark is 25%), and 5 are too large in size; the changes between them are 40% off (mark 50%), and 6 of 6 go the right way. This met our marks.", "r²SCAN+rVV10's surface energies with water, against 7 measured on powders: 62% off on average (our mark is 25%), and 0 are too large in size; the changes between them are 92% off (mark 50%), and 13 of 17 go the right way. This missed our marks.", "The crystals' ionisation energies in HSE06, one-shot or self-consistent, against 9 from photoemission on oxides and GaN: 7% off on average (our mark is 10%), and 3 are too large in size; the changes between them are 71% off (mark 50%), and 24 of 27 go the right way. This missed our marks.", "A search with twice the effort, from another seed, found a lower form, by over 0.02 J/m², in 3 of 34 films with an ending or moved ions that keep their phase. The largest gain was 0.09 J/m², or 8% of their mean surface energy.", "The records give the forms so found, but a film with no such start may have missed as much.", "With hydrogen on the faces, the levels depend on which of several nearly tied arrangements is lowest. In 33 of our first 94 watered films with several forms, those within 0.1 eV of each other differed by over 0.5 eV in the vacuum's step, and by up to 1.9 eV, or 30% of an ionisation energy.", "In PBEsol, Quantum ESPRESSO's energies for each area differ from VASP's by 1.1% on average, in 82 of our bare films.", "On average over the 27 of our bare ZnO films that had both, one-shot HSE06 differs from self-consistent HSE06 by 0.4% in the energy for each area, +0.32 eV (+5.0%) in the ionisation energy and +0.09 eV (+3.4%) in the gap."], "thickness_at_the_crystal's_density_nm": 1.61, "r²SCAN+rVV10_phase": "Of the 96 bonds that its middle has as cut, it has broken 0, and it has made 0 new. As vectors they lie 0.04 Å from the crystal's. The coordination there is 4.0. So it keeps its phase.", "energies": {"about": "The film's energy over that of its crystal and the gases, for the area of its two faces, so it's their mean. The cell takes up 6 H2O, as free molecules at 0 K.", "surface_energy_J_per_m2": {"r²SCAN+rVV10": 0.157, "r²SCAN": 0.08, "PBEsol": 0.049, "LDA": -0.065, "one-shot HSE06": 0.074}, "the_compound's_usual_phase": "wurtzite (P6₃mc)", "the_film's_energy_over_that_phase's_crystal_and_the_gases_meV_per_cation": {"r²SCAN+rVV10": 45.8, "r²SCAN": 32.3, "PBEsol": 22.8, "LDA": 1.4, "one-shot HSE06": 36.2}, "its_own_crystal's_part_of_that_meV_per_cation": {"r²SCAN+rVV10": 17.1, "r²SCAN": 17.6, "PBEsol": 13.9, "LDA": 13.2, "one-shot HSE06": 22.6}, "coverage": "5.13 × (H2O taken up) per nm²", "energy_of_the_change_from_the_bare_film_eV": {"for": "each (H2O taken up)", "r²SCAN+rVV10": -1.438, "r²SCAN": -1.306, "PBEsol": -1.2, "LDA": -1.537, "one-shot HSE06": -1.157, "methods_agree_on_the_sign": "yes"}}, "r²SCAN+rVV10_stress": {"about": "The film's stress beyond its crystal's, as the mean of its two faces. It's positive where a face would shrink, and x is along the cell's first axis.", "surface_stress_N_per_m": {"xx": 2.44, "yy": -0.17, "xy": 0.0}}, "levels_eV": {"the_top's_vacuum_over_the_bottom's": {"r²SCAN+rVV10": 0.0, "r²SCAN": 0.0, "PBEsol": 0.0, "LDA": 0.0}, "about_the_edges": "Against the vacuum beside each face. The film's own edges are its last filled and first empty levels, wherever in the film they lie. The crystal's edges are those of the bulk, placed by the mean potential at the middle layers' cations, so they leave out surface states and confinement.", "the_film's_own_edges": {"r²SCAN+rVV10": {"top": {"ionisation_energy": 4.83, "electron_affinity": 3.4}, "bottom": {"ionisation_energy": 4.83, "electron_affinity": 3.41}, "gap": 1.42}, "one-shot HSE06": {"top": {"ionisation_energy": 5.88, "electron_affinity": 3.12}, "bottom": {"ionisation_energy": 5.88, "electron_affinity": 3.12}, "gap": 2.76}}, "the_crystal's_edges": {"r²SCAN+rVV10": {"top": {"ionisation_energy": 4.8, "electron_affinity": 3.73}, "bottom": {"ionisation_energy": 4.8, "electron_affinity": 3.73}, "gap": 1.08}, "one-shot HSE06": {"top": {"ionisation_energy": 5.85, "electron_affinity": 3.4}, "bottom": {"ionisation_energy": 5.85, "electron_affinity": 3.4}, "gap": 2.45}}, "change_in_the_crystal's_ionisation_energy_from_the_bare_film_as_the_faces'_mean": {"r²SCAN+rVV10": -1.39, "one-shot HSE06": -1.39, "methods_agree_on_the_sign": "yes"}}, "r²SCAN+rVV10_structure": {"about": "Coordinations are Hoppe's effective ones, with their weighted bond lengths. An anion's charge is Bader's, with its hydrogens'. A face's anions are those down to 1.2 Å under its outer layer of cations.", "space_group_within_0.05_A": "P1", "its_cut_leaves_two_like_faces": true, "the_crystal": {"coordination": 4.0, "bond_A": 1.968, "bader_charge_e": 1.26, "anions": ["4 O on 4 cations at 1.97 Å, -1.26 e"]}, "layers_of_cations_from_the_top": {"coordination": [4.3, 4.0, 4.0, 4.0, 4.0, 4.0, 4.0, 4.0, 4.0, 4.3], "bond_A": [2.029, 1.971, 1.969, 1.968, 1.968, 1.968, 1.968, 1.969, 1.97, 2.029], "bader_charge_e": [1.3, 1.27, 1.26, 1.26, 1.26, 1.26, 1.26, 1.26, 1.27, 1.3]}, "spacings_between_them_A": [1.762, 1.551, 1.631, 1.591, 1.62, 1.591, 1.632, 1.55, 1.763], "their_changes_from_the_crystal's_percent": [9.7, -3.5, 1.5, -1.0, 0.8, -1.0, 1.5, -3.5, 9.7], "each_face's_anions_and_any_foreign_ones_inside": {"top": ["1 O on 3 cations at 1.95 Å, -1.24 e", "3 OH on 2 cations at 2.06 Å, -0.68 e", "3 OH on 3 cations at 2.07 Å, -0.66 e"], "bottom": ["1 O on 3 cations at 1.95 Å, -1.24 e", "3 OH on 2 cations at 2.06 Å, -0.68 e", "3 OH on 3 cations at 2.07 Å, -0.66 e"]}, "cell_A": [[6.428, 0.0, 0.0], [0.0, 9.091, 0.0], [0.0, 0.0, 32.8]], "fractional_positions": {"H": "0.4999 0.3847 0.7864; 0.4995 0.8435 0.7811; 0.9990 0.4740 0.7542; 0.9992 0.0481 0.7444; 0.4995 0.0500 0.7376; 0.4995 0.5301 0.7357; 0.2487 0.2799 0.2644; 0.2488 0.8000 0.2623; 0.7487 0.7981 0.2556; 0.7488 0.2239 0.2459; 0.2480 0.5932 0.2189; 0.2486 0.1347 0.2136", "O": "0.4994 0.3791 0.7572; 0.9989 0.3668 0.7547; 0.4995 0.8636 0.7523; 0.9994 0.6581 0.7233; 0.9995 0.1112 0.7208; 0.4994 0.1315 0.7178; 0.4995 0.6099 0.7141; 0.2420 0.3750 0.6731; 0.7569 0.3748 0.6728; 0.2564 0.8759 0.6708; 0.7424 0.8759 0.6708; 0.9992 0.6243 0.6246; 0.9991 0.1223 0.6228; 0.4993 0.1326 0.6209; 0.4994 0.6245 0.6201; 0.2474 0.3752 0.5743; 0.2499 0.8759 0.5735; 0.7511 0.3748 0.5735; 0.7486 0.8756 0.5735; 0.9992 0.6251 0.5254; 0.9989 0.1252 0.5244; 0.4996 0.1263 0.5240; 0.4993 0.6255 0.5235; 0.2490 0.3755 0.4766; 0.2492 0.8763 0.4759; 0.7494 0.8752 0.4755; 0.7497 0.3751 0.4747; 0.9999 0.6254 0.4269; 0.9975 0.1249 0.4261; 0.4987 0.6258 0.4261; 0.5012 0.1250 0.4260; 0.2492 0.3744 0.3799; 0.2492 0.8825 0.3790; 0.7493 0.8723 0.3771; 0.7495 0.3742 0.3755; 0.0061 0.6256 0.3294; 0.4921 0.6258 0.3290; 0.5064 0.1250 0.3270; 0.9916 0.1248 0.3270; 0.2489 0.3597 0.2859; 0.2489 0.8814 0.2822; 0.7490 0.8611 0.2792; 0.7491 0.4079 0.2767; 0.2486 0.6134 0.2477; 0.7488 0.1167 0.2453; 0.2487 0.1289 0.2428", "Zn": "0.2480 0.2776 0.7279; 0.7507 0.2775 0.7277; 0.7334 0.7524 0.7201; 0.2655 0.7524 0.7201; 0.9993 0.5110 0.6773; 0.9993 0.9916 0.6703; 0.4995 0.0057 0.6684; 0.4994 0.4845 0.6649; 0.2431 0.2521 0.6240; 0.7554 0.2526 0.6234; 0.2490 0.7487 0.6222; 0.7496 0.7488 0.6221; 0.9991 0.5017 0.5750; 0.9991 0.0001 0.5732; 0.4994 0.0020 0.5730; 0.4993 0.4974 0.5715; 0.2486 0.2500 0.5255; 0.2492 0.7504 0.5246; 0.7493 0.7503 0.5245; 0.7499 0.2511 0.5241; 0.9993 0.5007 0.4761; 0.9987 0.0006 0.4752; 0.5000 0.0006 0.4751; 0.4993 0.4998 0.4748; 0.2492 0.2473 0.4285; 0.2492 0.7518 0.4269; 0.7495 0.7501 0.4267; 0.7495 0.2517 0.4251; 0.9991 0.4987 0.3782; 0.4995 0.4983 0.3775; 0.9931 0.0024 0.3763; 0.5054 0.0023 0.3763; 0.2489 0.2344 0.3352; 0.2491 0.7556 0.3316; 0.7492 0.7413 0.3297; 0.7492 0.2610 0.3228; 0.0151 0.5022 0.2800; 0.4829 0.5020 0.2798; 0.5003 0.0275 0.2722; 0.9973 0.0274 0.2722"}}, "run_times": ["a crystal's r²SCAN+rVV10 relaxation in VASP, with steps from PET-MAD, 2 runs (2 to 4 atoms): 262 to 283 s each on 8 vCPUs (AMD EPYC).", "a search of the faces with the learned potential PET-MAD, 5 runs (20 to 98 atoms): 55 to 718 s each on 16 vCPUs (AMD EPYC, Intel Xeon).", "a film's r²SCAN+rVV10 relaxation in VASP, with steps from PET-MAD (20 atoms): 623 s on 16 vCPUs (Intel Xeon).", "a film's r²SCAN+rVV10 relaxation in VASP, with steps from PET-MAD, 7 runs (98 atoms): 1,737 to 2,640 s each on 32 vCPUs (AMD EPYC, Intel Xeon).", "relaxations with the learned potential PET-MAD (98 atoms): 35 s on 8 vCPUs (Intel Xeon).", "a film's single points in VASP, in r²SCAN+rVV10, r²SCAN, PBEsol and the LDA, with Bader's charges by critic2 (98 atoms): 3,462 s on 32 vCPUs (AMD EPYC).", "a film's one-shot HSE06 single point in VASP, after one in r²SCAN+rVV10 (98 atoms): 2,710 s on 32 vCPUs (Intel Xeon).", "a crystal's single points in VASP, in r²SCAN+rVV10, r²SCAN, PBEsol and the LDA, with Bader's charges by critic2, 4 runs (2 to 8 atoms): 149 to 258 s each on 8 vCPUs (AMD EPYC).", "a crystal's one-shot HSE06 single point in VASP, after one in r²SCAN+rVV10 (8 atoms): 346 s on 16 vCPUs (Intel Xeon).", "a crystal's one-shot HSE06 single point in VASP, after one in r²SCAN+rVV10, 3 runs (2 to 4 atoms): 121 to 370 s each on 8 vCPUs (AMD EPYC, Intel Xeon).", "a film's single points in VASP, in r²SCAN+rVV10, r²SCAN, PBEsol and the LDA, with Bader's charges by critic2 (20 atoms): 473 s on 16 vCPUs (Intel Xeon).", "a film's one-shot HSE06 single point in VASP, after one in r²SCAN+rVV10 (20 atoms): 634 s on 16 vCPUs (AMD EPYC).", "a molecule's r²SCAN+rVV10 relaxation in VASP, and its single points in the other functionals (3 atoms): 457 s on 16 vCPUs (AMD EPYC)."]}